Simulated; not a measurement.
{"formula": "CaBiCoO5", "space_group": "P2_1/c", "property": "Bader charges", "method": {"name": "r²SCAN+U (U = 2.3 eV on Co), with Bader's analysis of the density", "program": "our DFT code", "known_error": "In our tests on over 100 crystals, our DFT code's and VASP's mean charges of an element differed by 0.01 e in the median, and by about 0.3 e at most, in perchlorates, where our DFT code's match a calculation with all the electrons."}, "notes": ["Sites are numbered by element in the order of the structure's list, and are given only where an element's atoms differ by 0.05 e or more.", "A Bader charge is not an oxidation state: in a salt it's usually smaller, and in an alloy it also counts how the atoms share the space.", "Our own script averages the atoms' charges, and gives any maximum of the density on a bond between two like atoms of a non-metal or metalloid to those atoms.", "The values leave out spin–orbit coupling.", "The remaining notes are on the crystal's structure and ground state.", "In our tests on oxides, the gap in r²SCAN with a U missed measured ones by 0.5 eV on average, and was about as often too wide as too narrow.", "r²SCAN+U can choose the wrong magnetic order, or give one to a crystal that really has none."], "values": {"mean_charges_e": {"Ca": 1.64, "Bi": 2.54, "Co": 1.68, "O": -1.17}, "charges_of_unlike_sites_e": {"O1": -1.16, "O2": -1.15, "O3": -1.21, "O4": -1.18, "O5": -1.16}, "mean_basin_volumes_Å3": {"Ca": 12.8, "Bi": 14.0, "Co": 9.4, "O": 16.9}}, "structure": {"cell": {"a": 5.816, "b": 10.404, "c": 8.397, "beta": 106.98}, "sites": [["Ca", "4e", 0.0304, 0.0987, 0.1808], ["Bi", "4e", 0.4901, 0.1017, 0.8465], ["Co", "4e", 0.3847, 0.6176, 0.0561], ["O", "4e", 0.2197, 0.7219, 0.5252], ["O", "4e", 0.2412, 0.5249, 0.1897], ["O", "4e", 0.2826, 0.044, 0.0129], ["O", "4e", 0.3434, 0.556, 0.845], ["O", "4e", 0.3393, 0.2173, 0.3257]], "relaxed_in": "r²SCAN+U (U = 2.3 eV on Co)", "starting_structure": "a calculated one from the Materials Project"}, "ground_state": {"method": "r²SCAN+U", "program": "our DFT code", "energy_above_hull_meV_per_atom": 113, "magnetic_order": "antiferromagnetic", "kind_of_order_is_decided_in_this_method": false}, "run_times": {"this_property": ["Our DFT code, r²SCAN+U single point with Bader charges (32 atoms, 90 k-points, spin-polarised): 1.9 min on 16 vCPUs (AMD EPYC)."]}}